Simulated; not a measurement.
{"formula": "Sr3P2O2S6", "space_group": "P-3m1", "property": "relaxed structure and formation energy", "method": {"name": "r²SCAN", "program": "dft", "known_error": "On compounds other than oxides and halides in our tests, it missed measured formation enthalpies by 0.06 eV per atom and volumes by 1.6% on average. Its competing phases and elements may have used any of our builds. Put on one zero, their energies agreed within 0.13 meV per atom in nine of ten, but about one magnetic run in fifty ended in another state."}, "notes": ["A learned potential took the relaxation's first steps, and DFT finished it. No distortion of lower symmetry was looked for, except any that an order of spins or orbitals brings, so the crystal may be unstable against one.", "The hull is built from a list of measured and predicted phases of these elements, in the same method. Most of those were relaxed by a learned potential and then loosely by DFT, which in a few left the potential's cell as it was.", "A label such as Sr1 counts that element's sites, in the structure's order.", "Our list of phases has no other structure of this formula, so none was compared.", "The gap in r²SCAN is typically 20 to 30% too narrow, by our tests."], "structure": {"cell": {"a": 6.761, "c": 7.428}, "sites": [["Sr", "1a", 0, 0, 0], ["Sr", "2d", "1/3", "2/3", 0.3471], ["P", "2d", "1/3", "2/3", 0.8215], ["O", "2d", "1/3", "2/3", 0.0251], ["S", "6i", 0.1741, 0.8259, 0.7077]], "relaxed_in": "r²SCAN", "before_relaxation": {"source": "a calculated one, made by putting other elements into a structure from the Materials Project or the Crystallography Open Database and relaxing it with the learned potential PET-OMat", "space_group": "P-3m1", "cell": {"a": 6.812, "c": 7.468}, "sites": [["Sr", "1a", 0, 0, 0], ["Sr", "2d", "1/3", "2/3", 0.3472], ["P", "2d", "1/3", "2/3", 0.8213], ["O", "2d", "1/3", "2/3", 0.0256], ["S", "6i", 0.1745, 0.8255, 0.7076]]}}, "values": {"formation_energy_eV_per_atom": -1.808, "energy_above_hull_meV_per_atom": 53, "cohesive_energy_eV_per_atom": 4.54, "band_gap_eV": 2.17, "gap_is_direct": true, "least_direct_gap_eV": 2.17, "density_g_per_cm3": 3.1, "volume_Å3_per_atom": 22.62, "magnetic_order": "none", "dimensions_of_bonding": 3, "is_polar": false, "nearest_neighbours_Å": {"P–O": 1.51, "P–S": 2.05, "Sr–O": 2.39, "Sr–S": 2.98}, "neighbours": {"Sr1": "6 S at 2.98 Å", "Sr2": "1 O at 2.39 Å and 9 S (3 at 3.26 and 6 at 3.41 Å)", "P": "1 O at 1.51 Å and 3 S at 2.05 Å", "O": "1 P at 1.51 Å and 1 Sr at 2.39 Å", "S": "1 P at 2.05 Å and 4 Sr (1 at 2.98, 1 at 3.26 and 2 at 3.41 Å)"}, "shortest_distances_of_other_pairs_Å": {"Sr–P": 3.52}, "lowest_mixture_of_other_formulas": [{"formula": "Sr3P2S8", "space_group": "R-3c", "share_of_atoms": 0.75, "formation_energy_eV_per_atom": -1.427, "structure_is_by_analogy": true}, {"formula": "Sr3(PO4)2", "space_group": "R-3m", "share_of_atoms": 0.25, "formation_energy_eV_per_atom": -3.162, "structure_is_from": "the Materials Project"}], "energy_above_that_mixture_meV_per_atom": 53}, "notes_on_the_results": {"notes": ["Through its 6 S, Sr1 shares edges with 6 Sr, and corners with 6 Sr (Sr–S–Sr 172°) and 6 P. Through its 1 O and 9 S, Sr2 shares faces with 3 Sr and 1 P, edges with 3 Sr and 3 P, and corners with 9 Sr and 1 P. Through its 1 O and 3 S, P shares a face with 1 Sr, edges with 3 Sr, and corners with 4 Sr.", "The formation energy is relative to fcc Sr (ferromagnetic in r²SCAN, unlike the real metal; the moments lower that metal by about 8 meV per Sr atom), black P (measured enthalpies usually start from red P or else from white P, which lies higher), O₂ molecules and orthorhombic S₈.", "No moments survive from a start with parallel spins.", "The band gap is direct, at Γ."]}, "run_times": {"relaxation_and_ground_state": ["The learned potential PET-MAD, first guess at the structure, which DFT may not use (13 atoms): 11 s on 4 vCPUs (AMD EPYC).", "r²SCAN single point, 2 runs (13 atoms): 5 s (36 k-points, spin-polarised) and 7 s (144 k-points) on 4 vCPUs (AMD EPYC 9R45).", "r²SCAN relaxation (13 atoms, 36 k-points, 5 steps): 20 s on 4 vCPUs (Intel Xeon Platinum 8259CL).", "r²SCAN single point with band energies, 2 runs (13 atoms, 36 k-points): 6 s (bands at 3 k-points) and 12 s (bands at 39 k-points) on 4 vCPUs (AMD EPYC).", "Together these used 4.1 vCPU-minutes."]}}